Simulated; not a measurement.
{"formula": "Nb3Sb(PO4)6", "space_group": "R3", "property": "electronic permittivity and Born charges", "method": {"name": "HSE06 perturbation theory, with the ions held, on the structure from r²SCAN", "program": "dft", "known_error": "In our tests of HSE06 on 19 crystals without moments, the electronic permittivity was typically 2% from the measured one, and at worst 35% too low."}, "notes": ["The indices and the reflectance, at normal incidence, hold well below the gap and above the vibrations, and the polarisability is by Clausius and Mossotti's relation. A single permittivity is a mean over directions, and the single index and the reflectance follow from the mean electronic permittivity. The principal indices are listed lowest first, and the birefringence is their spread.", "Tensors have x along a and y in the plane of a and b, and a Born tensor is that of the atom at its site's listed position, with a row for each direction of the field. An element's sites are numbered in the structure's order.", "The structure's stability wasn't tested in HSE06.", "The values leave out spin–orbit coupling.", "The remaining notes are on the crystal's structure and ground state.", "The gap in r²SCAN is typically 20 to 30% too narrow, by our tests."], "structure": {"cell": {"a": 8.743, "c": 22.339}, "sites": [["Nb", "3a", 0, 0, 0], ["Nb", "3a", 0, 0, 0.2188], ["Nb", "3a", 0, 0, 0.4984], ["Sb", "3a", 0, 0, 0.7199], ["P", "9b", 0.0005, 0.2842, 0.608], ["P", "9b", 0.024, 0.7451, 0.1081], ["O", "9b", 0.0195, 0.1949, 0.5511], ["O", "9b", 0.0456, 0.851, 0.1655], ["O", "9b", 0.0772, 0.8702, 0.0534], ["O", "9b", 0.0866, 0.8262, 0.7698], ["O", "9b", 0.149, 0.4656, 0.9306], ["O", "9b", 0.1746, 0.4441, 0.3268], ["O", "9b", 0.1642, 0.6868, 0.1142], ["O", "9b", 0.1824, 0.4525, 0.6195]], "relaxed_in": "r²SCAN", "starting_structure": "a calculated one from the Alexandria database"}, "values": {"electronic_permittivity": 3.28, "refractive_index": 1.81, "principal_refractive_indices": [1.786, 1.822, 1.822], "birefringence": 0.037, "reflectance_below_the_gap": 0.083, "electronic_polarisability_Å3_per_formula_unit": 50.8, "electronic_permittivity_tensor": [[3.32, 0, 0], [0, 3.32, 0], [0, 0, 3.19]], "born_charges_e": [{"site": "Nb1", "mean": 6.95, "tensor": [[6.89, 0.82, 0], [-0.82, 6.89, 0], [0, 0, 7.08]]}, {"site": "Nb2", "mean": 7.09, "tensor": [[7.15, 0.87, 0], [-0.87, 7.15, 0], [0, 0, 6.97]]}, {"site": "Nb3", "mean": 7.1, "tensor": [[7.24, 0.23, 0], [-0.23, 7.24, 0], [0, 0, 6.81]]}, {"site": "Sb", "mean": 5.15, "tensor": [[5.36, 0.33, 0], [-0.33, 5.36, 0], [0, 0, 4.75]]}, {"site": "P1", "mean": 4.84, "tensor": [[4.83, -0.72, 0.33], [0.41, 5.23, 0.81], [1.29, 0.72, 4.46]]}, {"site": "P2", "mean": 4.69, "tensor": [[4.92, -1.31, 0.31], [-0.08, 4.56, 0.05], [1.48, -0.08, 4.59]]}, {"site": "O1", "mean": -2.29, "tensor": [[-1.6, 0.96, 0.88], [0.82, -2.6, -1.66], [0.67, -1.45, -2.68]]}, {"site": "O2", "mean": -2.34, "tensor": [[-1.84, 0.96, 1.04], [0.91, -2.34, -1.64], [0.69, -1.3, -2.82]]}, {"site": "O3", "mean": -2.23, "tensor": [[-1.76, 0.88, -1.03], [0.75, -2.14, 1.35], [-1.04, 1.3, -2.79]]}, {"site": "O4", "mean": -1.98, "tensor": [[-2.06, 1.31, -0.53], [1.04, -2.5, 0.64], [-0.59, 1.06, -1.38]]}, {"site": "O5", "mean": -2.48, "tensor": [[-2.4, -1.57, 0.73], [-1.59, -3.22, 1.14], [1.05, 1.66, -1.82]]}, {"site": "O6", "mean": -2.03, "tensor": [[-1.49, -0.5, -0.58], [-0.76, -2.17, -1.31], [-0.59, -1.14, -2.44]]}, {"site": "O7", "mean": -2.46, "tensor": [[-4.37, 0.72, -1.5], [0.84, -1.23, 0.32], [-1.7, 0.23, -1.8]]}, {"site": "O8", "mean": -2.48, "tensor": [[-1.54, -1.07, -0.51], [-1.17, -4.02, -1.41], [-0.8, -1.81, -1.87]]}]}, "ground_state": {"method": "r²SCAN", "program": "dft", "energy_above_hull_meV_per_atom": 0, "magnetic_order": "none"}, "run_times": {"this_property": ["HSE06 single point (34 atoms, 2×2×2 k-mesh): 26 s on 16 vCPUs (Intel Xeon).", "HSE06 DFPT permittivity and Born charges with their ground state (34 atoms, 2×2×2 k-mesh, further k-points of its own for the field's response): 68 s on 16 vCPUs (AMD EPYC).", "Together these used 25 vCPU-minutes."]}}